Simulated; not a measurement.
{"formula": "Ca2AgTeO6", "space_group": "P1", "property": "altermagnetism and spin splitting", "method": {"name": "r²SCAN", "program": "dft", "known_error": "Its classing of a given order agreed with a second analysis for all 137 antiferromagnets in our tests, so it is as sure as the calculated order and structure."}, "notes": ["The values leave out spin–orbit coupling.", "The remaining notes are on the crystal's structure and ground state.", "r²SCAN can choose the wrong magnetic order, or give one to a crystal that really has none."], "caution": "The crystal's structure or ground state is in some doubt; see the notes after the results.", "values": {"is_altermagnet": false, "largest_spin_moment_within_a_sphere_μB": 0.43}, "structure": {"cell": {"a": 5.469, "b": 5.573, "c": 5.79, "alpha": 117.88, "beta": 117.79, "gamma": 89.97}, "sites": [["Ag", "1a", 0, 0, 0], ["Ca", "1a", 0.2735, 0.8126, 0.5301], ["Ca", "1a", 0.7654, 0.3271, 0.5347], ["Te", "1a", 0.4916, 0.476, 0.9763], ["O", "1a", 0.1783, 0.2457, 0.5563], ["O", "1a", 0.241, 0.6949, 0.0698], ["O", "1a", 0.3713, 0.2124, 0.0624], ["O", "1a", 0.6222, 0.6932, 0.8528], ["O", "1a", 0.696, 0.2072, 0.8323], ["O", "1a", 0.8042, 0.6727, 0.39]], "relaxed_in": "r²SCAN", "starting_structure": "a calculated one from the Alexandria database"}, "ground_state": {"method": "r²SCAN", "program": "dft", "energy_above_hull_meV_per_atom": 69, "magnetic_order": "antiferromagnetic"}, "notes_on_the_results": {"notes": ["In the calculated order, spins are parallel out to 5.47 Å, and opposed in all of the Ag–Ag pairs at 5.57 Å and in all at 5.79 Å. The real crystal's pattern can be another.", "It isn't an altermagnet, since a translation takes one spin's atoms to the other's, which makes the two spins' bands the same at every k-point. None of the orders that were searched is one.", "The remaining notes are on the crystal's structure and ground state.", "Without a U, the gap in r²SCAN of a compound with moments on an open d shell can be several times too narrow."]}}